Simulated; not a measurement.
{"material": "amorphous Ga₁₆S₄₆Se₃₈", "family": "infrared chalcogenide glasses", "design": {"base": "S", "second": "Ga", "second_percent": 16, "third": "Se", "third_percent": 38, "fourth": null, "fourth_percent": 0}, "nominal_atomic_percent": {"Ga": 16.0, "S": 46.0, "Se": 38.0}, "method": "One cell of this glass, which learned potentials quenched from the melt and DFT then relaxed. One cell's values scatter about the glass's. The melts were cooled under a load, which was chosen to bring six trial glasses near their measured densities. So fast a quench leaves more disorder than a real glass has, and the composition may really crystallise or unmix. VASP then calculated the cells in r²SCAN+rVV10 at one k-point, without spin. A cell counts as relaxed if no force is over 0.15 eV/Å. A learned potential proposes how the ions follow a strain or a field, and directions in which it slides are pinned. That can leave one cell's modulus a fifth too high. The moduli are Voigt's averages, an upper bound. Neighbours are counted within 0.4 Å of the sum of their covalent radii but not across four-membered rings, and their means are over the atoms. The mean bond length averages each kind of bond's median. The formation energy is from the elements' crystals and molecules, whose runs had their own cutoff and k-meshes, with no correction. The electrons' responses are plain r²SCAN's. The spectrum is of independent electrons on a finer mesh, with the empty bands raised by HSE06's shift. Tauc's line is fitted where α is 100,000 to 400,000 per cm. The index is at 1550 nm, from that spectrum alone. The index leaves out the defects' absorption, below the Tauc gap or under 0.25 eV in r²SCAN. A nearly gapless cell's index can be a fifth from the others'.", "check_against_measurements": {"summary": "Against measurements on chalcogenide films and glasses, this method's mean error, and its root-mean-square error in a change, were: density 3% low and 4% (32 cases, and 1 with no value); Young's modulus 14% low and 20% (32 cases); index 7% high and 11% (18 cases); dielectric constant κ 4% high and 24% (8 cases, and 2 with no value); Tauc gap 22% low and 29% (27 cases). Over amorphous materials of all sorts, they were 1% high and 2% for 50 bond lengths, and 1% high and 13% for 53 coordination numbers. Between like materials the Tauc gap did no better than predicting no change. There were too few cases to judge dielectric constant κ. No formation energy or thermal conductivity was compared.", "properties": {"density": {"bar": "met", "least_change_taken_as_resolved": "10%"}, "Young's modulus": {"bar": "missed, with an error in a change of 20%, against a bar of 13% and 44% for predicting no change", "least_change_taken_as_resolved": "22%"}, "refractive index": {"bar": "missed, with an error in a change of 11%, against a bar of 3.5% and 22% for predicting no change", "least_change_taken_as_resolved": "13%"}, "mean bond length": {"bar": "missed, with an error in a change of 2.7% among films, against a bar of 2% and 22% for predicting no change", "least_change_taken_as_resolved": "4%"}, "mean coordination number": {"bar": "missed, with an error in a change of 13% (15% among films), against a bar of 10% and 69% for predicting no change", "least_change_taken_as_resolved": "17%"}}, "failed": {"Tauc gap, between like materials": "an error in a change of 29%, against a bar of 9% and 24% for predicting no change"}}, "atoms_in_the_cell": {"Ga": 16, "S": 46, "Se": 38}, "density_g_per_cm3": 3.431, "mean_coordination": 2.44, "mean_bond_length_angstrom": 2.278, "formation_energy_ev_per_atom": -0.162, "failures": ["It gave no elastic constants. The learned potential, which proposes the ions' moves, kept sliding into other minima."], "structure_from_the_learned_potential": {"cubic_cell_side_angstrom": 13.898, "positions_angstrom": {"Ga": [[12.924, 7.5, 0.77], [9.287, 9.429, 7.055], [1.481, 5.08, 0.171], [0.031, 9.877, 3.655], [10.565, 7.925, 3.912], [12.247, 7.887, 8.004], [13.616, 5.116, 6.381], [7.012, 5.441, 3.55], [0.401, 10.716, 0.128], [2.496, 8.03, 2.081], [10.854, 4.58, 8.641], [11.793, 12.159, 5.511], [8.743, 11.0, 3.979], [11.673, 5.993, 11.686], [9.983, 4.537, 4.719], [3.105, 11.522, 2.313]], "S": [[6.528, 5.133, 0.229], [5.988, 11.042, 5.814], [7.975, 5.063, 5.496], [2.126, 6.085, 12.058], [0.783, 3.228, 7.1], [10.894, 6.652, 9.541], [10.126, 11.861, 2.401], [8.491, 8.792, 3.711], [10.11, 4.879, 12.913], [13.866, 1.791, 13.087], [5.878, 8.371, 12.249], [1.623, 8.384, 4.127], [3.32, 0.601, 10.724], [8.788, 3.905, 9.383], [12.13, 8.928, 2.496], [6.889, 13.731, 12.734], [12.35, 3.244, 9.737], [3.87, 5.775, 7.131], [4.076, 0.764, 1.531], [7.429, 10.902, 0.649], [1.046, 8.503, 0.271], [10.684, 7.797, 6.279], [9.785, 2.59, 3.511], [1.988, 1.522, 9.507], [13.262, 5.308, 0.865], [12.136, 10.851, 13.311], [13.363, 10.604, 5.684], [11.911, 12.866, 13.447], [10.715, 5.858, 3.076], [2.501, 0.69, 2.847], [7.41, 5.119, 8.542], [8.244, 0.755, 11.534], [9.875, 9.991, 9.195], [12.122, 0.151, 6.758], [0.746, 11.579, 2.191], [11.448, 4.169, 6.481], [9.383, 1.244, 4.968], [13.269, 4.439, 11.123], [1.744, 11.827, 12.557], [0.248, 5.447, 4.214], [3.241, 8.978, 10.392], [4.002, 12.833, 0.611], [12.226, 2.176, 0.367], [11.799, 7.96, 12.734], [9.557, 11.511, 6.057], [6.23, 3.217, 0.742]], "Se": [[11.679, 13.601, 11.38], [7.434, 7.248, 9.27], [6.035, 1.286, 3.884], [1.781, 2.655, 0.041], [6.53, 12.015, 3.903], [10.56, 2.75, 12.896], [8.98, 9.43, 0.476], [2.794, 10.883, 7.265], [0.161, 3.345, 3.647], [11.46, 13.28, 3.407], [5.372, 13.291, 7.925], [9.502, 13.065, 10.623], [4.457, 3.757, 7.987], [3.994, 9.36, 12.57], [3.132, 12.973, 4.239], [3.724, 5.565, 4.957], [5.409, 3.463, 2.864], [9.181, 9.096, 11.961], [7.073, 8.471, 7.298], [7.144, 10.001, 11.348], [1.724, 2.561, 5.245], [3.218, 5.812, 1.626], [1.085, 8.99, 10.543], [1.692, 0.029, 7.849], [12.04, 10.107, 8.887], [8.288, 5.727, 1.556], [7.34, 1.689, 5.747], [4.313, 9.566, 1.777], [2.046, 4.596, 10.486], [0.6, 11.304, 10.768], [4.432, 11.284, 8.843], [4.079, 9.924, 5.427], [5.328, 7.06, 4.09], [8.143, 13.049, 0.593], [0.425, 6.943, 7.674], [13.419, 13.228, 8.303], [4.461, 4.46, 10.168], [5.324, 0.816, 9.818]]}}, "structure_relaxed_by_dft": {"cubic_cell_side_angstrom": 13.936, "positions_angstrom": {"Ga": [[12.911, 7.584, 0.676], [9.32, 9.245, 7.276], [1.443, 5.101, 0.18], [13.874, 9.92, 3.603], [10.537, 7.923, 3.903], [12.377, 7.788, 7.895], [13.7, 5.196, 6.038], [6.9, 5.338, 3.523], [0.313, 10.845, 0.109], [2.436, 8.175, 2.096], [11.005, 4.51, 8.559], [11.728, 11.981, 6.114], [8.875, 10.993, 4.11], [11.861, 5.921, 11.625], [9.965, 4.487, 4.644], [2.948, 11.719, 2.338]], "S": [[6.343, 5.244, 0.183], [6.109, 10.947, 5.915], [7.871, 4.379, 5.322], [1.912, 6.225, 12.121], [1.187, 3.397, 6.177], [11.107, 6.568, 9.467], [10.2, 12.198, 2.642], [8.485, 8.846, 3.722], [10.236, 4.773, 12.738], [0.074, 1.543, 13.503], [5.767, 8.279, 12.519], [1.527, 8.459, 4.142], [2.827, 1.085, 10.552], [8.824, 3.871, 9.006], [12.065, 8.933, 2.475], [6.749, 13.778, 12.736], [12.545, 3.132, 9.566], [3.867, 5.941, 7.183], [4.529, 0.627, 1.964], [7.406, 11.023, 0.768], [0.983, 8.625, 0.297], [10.689, 7.7, 6.256], [10.113, 2.427, 3.277], [2.035, 2.023, 8.939], [13.165, 5.345, 0.667], [12.093, 10.859, 13.362], [13.41, 10.612, 5.716], [11.666, 12.848, 13.225], [10.525, 5.86, 2.978], [3.109, 0.937, 3.394], [7.941, 5.47, 8.135], [8.084, 0.628, 11.41], [10.141, 9.9, 9.323], [11.925, 13.807, 7.433], [0.577, 11.714, 2.221], [11.568, 4.193, 6.322], [10.569, 1.305, 4.826], [13.42, 4.158, 11.08], [1.71, 11.918, 12.588], [0.178, 5.67, 3.835], [3.244, 8.93, 10.449], [3.68, 13.192, 0.706], [12.202, 2.033, 0.397], [11.944, 7.948, 12.584], [9.493, 11.361, 6.279], [5.732, 3.423, 0.736]], "Se": [[11.411, 13.353, 11.097], [7.48, 7.165, 9.561], [6.964, 0.557, 4.317], [1.759, 2.713, 0.433], [6.584, 12.044, 3.976], [10.711, 2.635, 12.78], [9.119, 9.746, 0.521], [2.87, 11.08, 7.444], [13.434, 3.796, 2.996], [11.603, 13.277, 3.869], [5.345, 13.554, 8.35], [9.18, 12.869, 10.469], [5.047, 4.3, 8.213], [3.939, 9.374, 12.673], [3.172, 12.901, 4.447], [3.775, 5.685, 5.009], [5.458, 3.437, 2.914], [9.082, 9.023, 12.12], [7.062, 8.506, 7.688], [7.041, 9.891, 11.539], [0.259, 2.179, 4.661], [3.077, 5.914, 1.714], [1.092, 9.007, 10.594], [1.733, 0.312, 7.528], [12.249, 10.041, 8.76], [8.125, 5.77, 1.502], [8.528, 0.74, 5.945], [4.197, 9.764, 1.806], [1.836, 4.926, 10.402], [0.676, 11.336, 10.752], [4.421, 11.469, 9.108], [4.185, 9.956, 5.743], [5.435, 7.129, 4.205], [7.888, 13.222, 0.613], [0.532, 6.891, 7.449], [13.815, 13.225, 8.451], [4.468, 4.854, 10.315], [5.019, 0.988, 10.223]]}}, "run_times": ["melt and quench on a learned NEP in LAMMPS, and an anneal on PET-MAD-S 1.6, 6 runs (100 atoms): 1,242 to 1,304 s each on 4 vCPUs (AMD EPYC).", "r²SCAN+rVV10 relaxation in VASP, 6 runs (100 atoms): 1,131 to 2,500 s each on 16 vCPUs (AMD EPYC).", "a step, with no result, 4 runs: 120 to 180 s each on 16 vCPUs (AMD EPYC).", "r²SCAN+rVV10 elastic constants in VASP, 5 runs (100 atoms): 836 to 2,076 s each on 16 vCPUs (AMD EPYC, Intel Xeon).", "HSE06 levels in VASP, 4 runs (100 atoms): 231 to 2,332 s each on 16 vCPUs (AMD EPYC, Intel Xeon).", "r²SCAN optical spectrum in VASP, 4 runs (100 atoms): 555 to 985 s each on 16 vCPUs (AMD EPYC).", "r²SCAN+rVV10 elastic constants in VASP, with no result: 315 s on 16 vCPUs (AMD EPYC)."]}